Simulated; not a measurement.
{"formula": "SnMoO2", "space_group": "C2/m", "property": "surface energy and work function", "of": {"face": "(0 0 1)", "terminations": ["Sn, with O at 2.30 Å beneath it as cut", "O, with Mo at 1.12 Å beneath it as cut"]}, "method": {"name": "r²SCAN+rVV10 on a slab", "program": "dft", "known_error": "In our r²SCAN tests on four faces of Fe and Ni, work functions were 0.25 to 1.0 eV too low, and Fe's mean surface energy matched measurement; other magnets' are untested."}, "notes": ["The slab was started in the crystal's magnetic order, and no other was tried at the face.", "The surface stress is rough: in our test on one face of a metal, it went from 0.8 to 1.9 N/m with the mesh and the thickness.", "The moments are sizes, for each element's outermost atoms, however deep those lie. Each is within a sphere whose radius is about 0.4 of its atom's shortest bond, so a change in that bond at the face changes the value by that alone.", "The cut breaks 11.8 Sn–O (2.30 Å) bonds per nm², for the two new faces together.", "The slab's two sides differ, so its energy and stress are their means, and any pair of numbers is in the order of the terminations.", "In r²SCAN+U+rVV10 (U = 2.7 eV on Mo) the crystal is a metal. Here it's relaxed and cut without the U, which our slabs keep only for closed shells, or for magnets with a clear gap. The slab's d or f electrons may still have settled in other orbitals than the crystal's, which isn't checked directly.", "The slab's atoms weren't shaken in DFT, so any distortion that orders the orbitals at the face may have been missed. In our tests with a U on six faces whose ions have a choice of orbitals, shaking lowered two surface energies, by 12 and 23%.", "The slab is bare and stoichiometric. A learned potential (PET-OMat) chose its cut and starting positions, from which r²SCAN+rVV10 relaxed it, with its middle held. A reconstruction may have been missed, and no other thickness was tried.", "The values leave out spin–orbit coupling.", "The remaining notes are on the crystal's structure and ground state.", "A non-collinear magnetic order, of which none was calculated, may be lower.", "Without a U, r²SCAN+rVV10 can turn an insulating oxide or halide with moments into a metal.", "r²SCAN+rVV10 can give a metal moments that are too large, or that the real one lacks, and can choose the wrong order."], "structure": {"cell": {"a": 5.156, "b": 3.276, "c": 6.995, "beta": 102.17}, "sites": [["Sn", "2a", 0, 0, 0], ["Mo", "2d", 0, 0.5, 0.5], ["O", "4i", 0.1025, 0, 0.3363]], "relaxed_in": "r²SCAN+rVV10", "starting_structure": "a calculated one from the Alexandria database", "slab": {"atoms": 16, "thickness_A": 13.7, "surface_cell": {"a": 3.28, "b": 5.16, "gamma": 90.0}}}, "values": {"mean_surface_energy_J_per_m2": 0.74, "work_function_eV": [3.82, 5.87], "mean_tensile_surface_stress_averaged_over_directions_N_per_m": 0.3, "outer_atoms_move_out_from_slab_middle_A": [{"Sn": {"least": -0.13, "greatest": 0.04}}, {"O": {"least": -0.29, "greatest": -0.04}}], "moment_within_spheres_of_topmost_atoms_μB": [{"Mo": 1.51}, {"Mo": {"least": 0.81, "greatest": 1.31}}], "their_moment_within_spheres_in_the_crystal_μB": [{"Mo": 1.51}, {"Mo": 1.51}]}, "ground_state": {"method": "r²SCAN+rVV10", "program": "dft", "energy_above_hull_meV_per_atom": 242, "magnetic_order": "antiferromagnetic"}, "notes_on_the_results": {"notes": ["Another cut of this face gives 0.49 J/m².", "The remaining notes are on the crystal's structure and ground state.", "The crystal's relaxation began in space group P3m1 with 4 atoms in the primitive cell, and didn't keep that symmetry."]}, "run_times": {"this_property": ["The learned potential PET-OMat, first guess at the structure, which DFT may not use (8 atoms): 8 s on 4 vCPUs (Intel Xeon).", "The learned potential PET-OMat, screening and relaxations of candidate slabs, 3 runs (at most 96 atoms): from 64 s (1 face) to 4.4 min (14 faces) on 16 vCPUs (AMD EPYC), summing to 7.1 min.", "r²SCAN+rVV10 relaxation in a fixed cell (16 atoms, 77 k-points, spin-polarised, cell with vacuum, 19 steps): 8 s on one H100 GPU.", "r²SCAN+rVV10 relaxation in a fixed cell, 4 runs (spin-polarised, cell with vacuum): from 2.2 min (32 atoms, 44 k-points, 11 steps) to 15 min (64 atoms, 18 k-points, 29 steps) on 16 vCPUs, summing to 33 min.", "r²SCAN+rVV10 single point (16 atoms, 187 k-points, spin-polarised, cell with vacuum): 8.7 min on 4 vCPUs (AMD EPYC 7R43).", "r²SCAN+rVV10 single point (8 atoms, 1,870 k-points, spin-polarised): 4 s on one H100 GPU.", "r²SCAN+rVV10 single point, 8 runs (spin-polarised): from 36 s (8 atoms, 1,728 k-points) to 4.3 min (40 atoms, 72 k-points, cell with vacuum) on 16 vCPUs, summing to 15 min.", "Together these used 15 vCPU-hours and 12 s of an H100.", "These runs were for 5 cuts of its faces together."]}}